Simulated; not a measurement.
{"formula": "Sr2RuO4", "space_group": "I4/mmm", "property": "sound speeds, the Debye temperature, and rough estimates of the thermal conductivity", "method": {"name": "Christoffel's equation for sound, starting from the crystal as relaxed in revPBE+D3", "program": "dft", "run_in": "revPBE+D3", "by_quantity": ["Debye temperature, longitudinal speed of sound, transverse speed of sound: revPBE+D3, from the elastic constants"], "in_general": "The elastic constants, from strained cells in the ground state's own method, give the speeds and the Debye temperature. Cahill's model gives the conductivity of a glass, and Slack's formula a rough one for the crystal, with no scattering calculated and the anharmonicity guessed from Poisson's ratio. In our test on 51 measured crystals, with r²SCAN's elastic constants, Slack's was typically off by a factor of 2.6, either way. The ground state's own program gives the stresses. Our own scripts fit the elastic constants to them, and apply the published formulas."}, "structure": {"cell": {"a": 3.857, "c": 12.807}, "sites": [["Sr", "4e", 0, 0, 0.352], ["Ru", "2a", 0, 0, 0], ["O", "4c", 0, 0.5, 0], ["O", "4e", 0, 0, 0.1632]], "relaxed_in": "revPBE+D3", "starting_structure": "a measured one from the Crystallography Open Database"}, "values": {"longitudinal_sound_speed_of_a_polycrystal_in_km/s": 6.15, "shear_sound_speed_of_a_polycrystal_in_km/s": 3.28, "Debye_mean_of_the_sound_speeds_in_km/s": 3.65, "highest_sound_speed_in_any_direction_in_km/s": 6.43, "lowest_sound_speed_in_any_direction_in_km/s": 2.9, "acoustic_impedance_of_a_polycrystal_in_MRayl": 36.5, "Debye_temperature_from_the_elastic_constants_in_K": 455, "least_lattice_thermal_conductivity_at_300_K_by_Cahill's_model_in_W/(m_K)": 1.06, "lattice_thermal_conductivity_at_300_K_by_Slack's_formula_in_W/(m_K)": null}, "notes_on_the_results": {"notes": ["Sound, from the elastic constants by the DFT code's revPBE+D3: in a polycrystal 6.15 km/s lengthwise and 3.28 in shear, from a bulk modulus of 139 GPa, a shear modulus of 63.8 GPa and a density of 5.93 g/cm³. Its acoustic impedance is 36.5 MRayl.", "The three waves' speeds in km/s are 6.32, 3.21 and 3.14 along a; 6.34, 3.21 and 3.21 along c. Over all directions they range from 2.90 to 6.43.", "Debye temperature: 455 K, from a mean speed of 3.65 km/s, which is over the single crystal's directions and weights the slowest waves most.", "Cahill's model gives 1.06 W/(m K) at 300 K for the conductivity that its lattice would have as a glass, which is roughly the least that it could have.", "In revPBE+D3 it is a metal, whose electrons carry and scatter heat, so Slack's estimate is left out."]}, "run_times": {"this_calculation": ["revPBE+D3 relaxation in a fixed cell for the elastic constants, 4 runs (7 atoms, 18×18×18 k-mesh, 5 steps): 34 s to 3.2 min each on 16 vCPUs, summing to 5.8 min."]}}